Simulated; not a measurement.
{"formula": "ZnSnAs2", "space_group": "I-42d", "property": "relaxed structure and ground state", "method": {"name": "revPBE", "program": "dft", "in_general": "The crystal is relaxed with density functional theory in a plane-wave PAW code, using revPBE, a GGA functional, with spin. DFT starts from a learned potential's guess (PET-MAD or PET-OMat) where that lies near the starting structure, and from the starting structure too where the guess goes far. A few collinear magnetic orders are tried wherever a moment survives, and the relaxation keeps the starting symmetry unless such an order lowers it. All this is at 0 K, for perfectly ordered crystals, without zero-point energy, spin–orbit coupling, a Hubbard U or long-range dispersion forces."}, "structure": {"cell": {"a": 5.987, "c": 12.009}, "sites": [["Zn", "4a", 0, 0, 0], ["Sn", "4b", 0, 0, 0.5], ["As", "8d", 0.2276, 0.25, 0.125]], "relaxed_in": "revPBE", "starting_structure": "a measured one from the Crystallography Open Database", "before_relaxation": {"space_group": "I-42d", "cell": {"a": 5.851, "c": 11.702}, "sites": [["Zn", "4a", 0, 0, 0], ["Sn", "4b", 0, 0, 0.5], ["As", "8d", 0.237, 0.25, 0.125]]}}, "values": {"volume_Å3_per_atom": 26.9, "density_g_per_cm3": 5.15, "formation_energy_eV_per_atom": -0.174, "band_gap_eV": 0.0, "magnetic_order": "none"}, "measured": ["Measured at an unlisted temperature: a = 5.851 Å and c = 11.702 Å (Pfister, Acta Crystallographica 16, 153, 1963; COD 2310651). The relaxed volume is 7.5% larger. In the measured cell, the relaxed fractional coordinates put every atom within 0.06 Å of its measured place."], "notes_on_the_results": {"notes": ["Relaxed ZnSnAs₂: space group I-42d, 8 atoms in the primitive cell, 26.90 Å³ per atom, 5.15 g/cm³", "Neighbours: Zn has 4 As at 2.52 Å [ZnAs₄ tetrahedron]. Sn has 4 As at 2.67 Å [SnAs₄ tetrahedron]. As has 2 Zn at 2.52 Å and 2 Sn at 2.67 Å.", "Formation energy: −0.174 eV per atom, from hcp Zn (space group P6_3/mmc), grey Sn (space group Fd-3m) and grey As (space group R-3m).", "Magnetism: no moments survive from a start with parallel spins.", "Band gap (revPBE): none, or under 0.05 eV, as the valence and conduction bands touch or nearly do. They are at most 0.01 eV apart, and the search goes no further. The density of states at the Fermi level, averaged over about 0.1 eV, is under 0.02 per eV per atom."]}, "run_times": {"this_calculation": ["revPBE single point, 4 runs (8 atoms): from 5 s (147 k-points, light settings) to 17 s (392 k-points) on 4 vCPUs (Intel Xeon), summing to 49 s.", "revPBE relaxation (8 atoms, 200 k-points, 5 steps): 49 s on 4 vCPUs (Intel Xeon).", "revPBE single point with band energies, 3 runs (8 atoms, 200 k-points): from 11 s (bands at 3 k-points) to 34 s (bands at 112 k-points) on 4 vCPUs (Intel Xeon), summing to 63 s.", "revPBE single point with band energies (8 atoms, 200 k-points, bands at 301 k-points): 19 s on 16 vCPUs (Intel Xeon).", "Together these used 16 vCPU-minutes."]}}